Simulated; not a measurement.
{"material": "amorphous Hf₀.₈Sc₀.₂O₁.₉ on GaN", "family": "amorphous insulators on GaN and silicon carbide", "design": {"channel": "GaN", "host": "Hf", "guest": "Sc", "share": 0.2, "nitrogen": 0}, "what": "one cell of amorphous Hf₀.₈Sc₀.₂O₁.₉", "formula": "Hf24Sc6O57", "method": "Quenched from the melt with the learned potential PET-MAD, which also gave the vibrations, and relaxed with its cell in r²SCAN (our DFT code). The gap with vibrations is from one snapshot, so its difference from the gap at rest is noisy. A gap is at Γ. It passes over one filled level for every 20 anions, and up to as many empty ones that are spread over fewer than ten atoms. The optical permittivity is from r²SCAN in VASP.", "check_against_measurements": {"summary": "Barriers for holes were compared with 18 photoemission values from three groups, mostly of simple oxides on GaN. A change of insulator within one group's values was 0.63 eV off, against 1.03 eV for predicting no change, but among the metal oxides alone it was hardly better than predicting no change. Barriers for electrons failed the same check (1.6 eV off, no better than no change), and oxynitrides, the interface's own dipole and the other properties are unchecked.", "properties": {"barrier for holes": {"bar": "missed, with an error in a change of 0.63 eV, where 0.5 was allowed and predicting no change gives 1.03", "least_change_taken_as_resolved": "0.65 eV"}}, "failed": {"barrier for electrons": "an error in a change of 1.63 eV, against a bar of 0.50 and 1.60 for predicting no change"}}, "known_limit": "Against 12 measured cases on GaN and SiC, ten of this method's conduction edges were within about 0.8 eV, as often high as low. MgO's was about 3 eV too low, and that of an oxide of Al and Ti 1.5 eV too high. So a change in the barrier for electrons between insulators was no better than predicting none.", "caveats": ["By our own rule, a cell is partly crystallised if its cations' strongest Bragg peak is over half a perfect crystal's. Glassy ones have 0.15 to 0.4 of it, and some lie between.", "The hybrid's gaps of these glasses can miss those of real films by about 2 eV either way. Silica's is 9.9 eV against a measured 8.9 (Afanas'ev and Stesmans, 2000), and MgO's barriers on GaN are 2.3 eV for holes and 0.1 for electrons, against a measured 1.2 and 2.8 (Supardan and colleagues, 2019)."], "quench_ps": 14.4, "partly_crystallised": false, "density_g_cm3": 7.667, "optical_permittivity_zz": 3.935, "gap_ev": {"r2scan": 4.83, "hse06": 5.793, "dielectric_dependent_pbe0": 6.593, "dielectric_dependent_pbe0_with_vibrations": 6.184}, "cations": {"Hf": {"anions_around": 6.167, "median_bond_angstrom": 2.094}, "Sc": {"anions_around": 6.0, "median_bond_angstrom": 2.097}}, "largest_force_left_ev_angstrom": 0.024, "structure_from_learned_potential": {"lattice_angstrom": [[10.585, 0.0, 0.0], [0.0, 10.585, 0.0], [0.0, 0.0, 10.585]], "sites_fractional": [["O", 0.1344, 0.5921, 0.3836], ["O", 0.23, 0.9168, 0.5961], ["Hf", 0.7747, 0.7876, 0.413], ["O", 0.7333, 0.8752, 0.576], ["Hf", 0.9287, 0.2558, 0.8994], ["O", 0.9621, 0.4804, 0.2001], ["Hf", 0.6332, 0.2866, 0.7063], ["O", 0.5053, 0.4414, 0.3464], ["O", 0.7476, 0.9579, 0.3393], ["Hf", 0.2552, 0.2066, 0.0797], ["O", 0.3848, 0.5908, 0.1422], ["O", 0.4619, 0.1933, 0.4105], ["Hf", 0.3799, 0.0221, 0.7144], ["O", 0.4833, 0.9586, 0.8499], ["Hf", 0.7099, 0.7206, 0.698], ["O", 0.9871, 0.0782, 0.8418], ["O", 0.891, 0.2088, 0.2951], ["O", 0.3226, 0.3469, 0.1896], ["O", 0.957, 0.9429, 0.1367], ["O", 0.5016, 0.4262, 0.6077], ["O", 0.7358, 0.3787, 0.5795], ["O", 0.9507, 0.1419, 0.592], ["O", 0.3256, 0.2422, 0.9149], ["O", 0.8387, 0.1991, 0.0559], ["O", 0.4325, 0.8191, 0.0674], ["Hf", 0.2207, 0.3895, 0.8682], ["Hf", 0.5875, 0.0508, 0.4217], ["Sc", 0.0759, 0.9332, 0.9718], ["Hf", 0.1504, 0.7822, 0.7176], ["O", 0.6808, 0.9629, 0.072], ["O", 0.801, 0.6326, 0.5334], ["O", 0.095, 0.2784, 0.9991], ["Hf", 0.0969, 0.0585, 0.6763], ["O", 0.1723, 0.7854, 0.0951], ["O", 0.6423, 0.3972, 0.1188], ["O", 0.9934, 0.4156, 0.4969], ["Sc", 0.8614, 0.2686, 0.4749], ["Hf", 0.8179, 0.0179, 0.686], ["Sc", 0.3109, 0.5044, 0.3057], ["O", 0.7785, 0.4309, 0.3542], ["Hf", 0.508, 0.2859, 0.2332], ["Hf", 0.2885, 0.6653, 0.998], ["O", 0.6517, 0.1644, 0.2648], ["O", 0.2015, 0.9621, 0.8202], ["O", 0.0535, 0.6163, 0.6869], ["O", 0.4832, 0.1783, 0.6847], ["O", 0.5684, 0.6771, 0.8317], ["O", 0.3706, 0.5118, 0.8961], ["Hf", 0.1518, 0.5037, 0.5552], ["O", 0.2599, 0.3892, 0.4482], ["O", 0.8011, 0.6129, 0.8265], ["Hf", 0.632, 0.5084, 0.4755], ["O", 0.2468, 0.1657, 0.6466], ["O", 0.0298, 0.3906, 0.793], ["Hf", 0.943, 0.5484, 0.3669], ["O", 0.142, 0.5399, 0.9698], ["O", 0.7736, 0.1857, 0.7896], ["O", 0.4869, 0.8913, 0.3155], ["O", 0.985, 0.9006, 0.6593], ["O", 0.7382, 0.8811, 0.8115], ["O", 0.5602, 0.6574, 0.5933], ["O", 0.9366, 0.7434, 0.3328], ["O", 0.4683, 0.9501, 0.5547], ["Hf", 0.5985, 0.8533, 0.95], ["O", 0.2739, 0.4349, 0.6902], ["Sc", 0.3706, 0.288, 0.5577], ["O", 0.3964, 0.6685, 0.3667], ["Hf", 0.6753, 0.5227, 0.962], ["O", 0.3086, 0.7286, 0.8172], ["Sc", 0.3475, 0.9522, 0.1765], ["O", 0.6424, 0.6829, 0.0686], ["O", 0.233, 0.8976, 0.3324], ["O", 0.2827, 0.6703, 0.5909], ["O", 0.7066, 0.1238, 0.5529], ["Hf", 0.8033, 0.0529, 0.1786], ["Hf", 0.5142, 0.7111, 0.2157], ["Sc", 0.0764, 0.8392, 0.2421], ["Hf", 0.8263, 0.3534, 0.1783], ["O", 0.0418, 0.7607, 0.8812], ["Hf", 0.9824, 0.5716, 0.8618], ["O", 0.4169, 0.1241, 0.1553], ["O", 0.1912, 0.0305, 0.0952], ["O", 0.8541, 0.4375, 0.9771], ["O", 0.6025, 0.4062, 0.8422], ["Hf", 0.3495, 0.8244, 0.4623], ["O", 0.6572, 0.6664, 0.3365], ["Hf", 0.4203, 0.5839, 0.7208]]}, "structure_after_r2scan": {"lattice_angstrom": [[10.613, -0.263, 0.2], [-0.263, 10.459, -0.107], [0.2, -0.107, 10.675]], "sites_fractional": [["O", 0.1424, 0.5908, 0.3955], ["O", 0.23, 0.918, 0.5971], ["Hf", 0.782, 0.7892, 0.4108], ["O", 0.743, 0.8735, 0.577], ["Hf", 0.9275, 0.2502, 0.9008], ["O", 0.9749, 0.4781, 0.2059], ["Hf", 0.6352, 0.2893, 0.7069], ["O", 0.5025, 0.4375, 0.3528], ["O", 0.743, 0.9568, 0.3404], ["Hf", 0.255, 0.206, 0.0783], ["O", 0.3774, 0.5951, 0.1472], ["O", 0.4566, 0.1859, 0.4094], ["Hf", 0.3785, 0.0239, 0.7172], ["O", 0.4849, 0.9678, 0.847], ["Hf", 0.7194, 0.7192, 0.6995], ["O", 0.9786, 0.0751, 0.8333], ["O", 0.8902, 0.2096, 0.2932], ["O", 0.3232, 0.3424, 0.1935], ["O", 0.9476, 0.9455, 0.1283], ["O", 0.5047, 0.4282, 0.6148], ["O", 0.7341, 0.3795, 0.5738], ["O", 0.9564, 0.1343, 0.5829], ["O", 0.3269, 0.244, 0.9131], ["O", 0.8325, 0.1975, 0.0568], ["O", 0.4291, 0.8197, 0.0653], ["Hf", 0.2212, 0.3867, 0.8666], ["Hf", 0.5852, 0.0513, 0.4236], ["Sc", 0.0702, 0.9328, 0.9689], ["Hf", 0.1508, 0.7807, 0.72], ["O", 0.672, 0.9547, 0.0767], ["O", 0.8066, 0.6332, 0.5246], ["O", 0.0955, 0.2682, 0.9961], ["Hf", 0.096, 0.0552, 0.6717], ["O", 0.1655, 0.7854, 0.0905], ["O", 0.6453, 0.3936, 0.1249], ["O", 0.9888, 0.414, 0.4976], ["Sc", 0.8605, 0.2622, 0.4748], ["Hf", 0.8181, 0.0214, 0.6852], ["Sc", 0.3129, 0.5008, 0.3108], ["O", 0.7798, 0.4364, 0.3517], ["Hf", 0.5074, 0.2806, 0.2354], ["Hf", 0.2884, 0.6656, 0.0015], ["O", 0.6502, 0.1644, 0.2665], ["O", 0.1979, 0.9679, 0.8209], ["O", 0.0519, 0.6116, 0.6896], ["O", 0.4852, 0.1789, 0.6757], ["O", 0.5656, 0.6895, 0.8236], ["O", 0.3716, 0.5161, 0.8942], ["Hf", 0.1496, 0.4965, 0.5597], ["O", 0.2574, 0.3823, 0.4528], ["O", 0.7999, 0.6079, 0.8272], ["Hf", 0.6338, 0.5088, 0.4742], ["O", 0.2499, 0.1688, 0.6542], ["O", 0.0303, 0.3844, 0.7936], ["Hf", 0.9522, 0.5523, 0.3712], ["O", 0.1396, 0.5386, 0.9651], ["O", 0.7742, 0.1916, 0.7862], ["O", 0.4833, 0.8984, 0.311], ["O", 0.9878, 0.8906, 0.6593], ["O", 0.7421, 0.8842, 0.8123], ["O", 0.5697, 0.6577, 0.5926], ["O", 0.947, 0.7487, 0.3305], ["O", 0.468, 0.9454, 0.5557], ["Hf", 0.5907, 0.8568, 0.9411], ["O", 0.2731, 0.4393, 0.6907], ["Sc", 0.3732, 0.2906, 0.5569], ["O", 0.4028, 0.6684, 0.3699], ["Hf", 0.6796, 0.5144, 0.9711], ["O", 0.3045, 0.7333, 0.821], ["Sc", 0.3495, 0.9544, 0.1769], ["O", 0.6343, 0.6797, 0.0616], ["O", 0.2333, 0.8967, 0.3321], ["O", 0.2853, 0.6738, 0.5933], ["O", 0.7092, 0.1238, 0.553], ["Hf", 0.7965, 0.0497, 0.1769], ["Hf", 0.5163, 0.7175, 0.2144], ["Sc", 0.0769, 0.8619, 0.233], ["Hf", 0.8303, 0.3542, 0.1827], ["O", 0.0351, 0.7602, 0.8831], ["Hf", 0.9803, 0.5673, 0.8649], ["O", 0.4191, 0.1271, 0.1405], ["O", 0.1858, 0.0269, 0.1093], ["O", 0.8582, 0.4393, 0.9835], ["O", 0.6031, 0.402, 0.8499], ["Hf", 0.3442, 0.8247, 0.459], ["O", 0.6567, 0.6728, 0.333], ["Hf", 0.419, 0.5935, 0.7181]]}, "run_times": ["r²SCAN and HSE06 on the channel's crystal in our DFT code (4 atoms): 11 s on 16 vCPUs (Intel Xeon).", "melt, quench and vibrations of the glass with PET-MAD, 6 runs (87 atoms): 2,039 to 2,196 s each on 4 vCPUs (AMD EPYC).", "r²SCAN relaxation of the glass in our DFT code, 6 runs (87 atoms): 123 to 295 s each on 16 vCPUs (AMD EPYC, Intel Xeon).", "levels of the glass in our DFT code, once with HSE06 and twice with dielectric-dependent PBE0, 6 runs (87 atoms): 292 to 955 s each on 16 vCPUs (AMD EPYC, Intel Xeon).", "melt and quench of the insulator on the channel with PET-MAD, 10 runs (293 atoms): 838 to 5,181 s each on 16 vCPUs (AMD EPYC, Intel Xeon).", "r²SCAN relaxation of the stack in our DFT code, 10 runs (383 atoms): 419 to 1,387 s each on 16 vCPUs (AMD EPYC, Intel Xeon)."]}